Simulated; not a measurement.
{"formula": "CaZnOS", "space_group": "P6_3mc", "property": "relaxed structure and ground state", "method": {"name": "revPBE+D3", "program": "dft", "in_general": "The crystal is relaxed with density functional theory in a plane-wave PAW code, using revPBE+D3, with spin. That is revPBE, a GGA functional, with the D3(BJ) correction for dispersion forces. DFT starts from a learned potential's guess (PET-MAD or PET-OMat) where that lies near the starting structure, and from the starting structure too where the guess goes far. A few collinear magnetic orders are tried wherever a moment survives, and the relaxation keeps the starting symmetry unless such an order lowers it. All this is at 0 K, for perfectly ordered crystals, without zero-point energy, spin–orbit coupling or a Hubbard U."}, "values": {"volume_Å3_per_atom": 16.99, "density_g_per_cm3": 3.75, "formation_energy_eV_per_atom": -1.92, "band_gap_eV": 3.0, "least_direct_gap_eV": 3.0, "magnetic_order": "none"}, "structure": {"cell": {"a": 3.727, "c": 11.303}, "sites": [["Ca", "2b", "1/3", "2/3", 0], ["Zn", "2a", 0, 0, 0.2309], ["O", "2a", 0, 0, 0.0619], ["S", "2b", "1/3", "2/3", 0.3141]], "relaxed_in": "revPBE+D3", "starting_structure": "a calculated one from the Materials Project", "before_relaxation": {"space_group": "P6_3mc", "cell": {"a": 3.779, "c": 11.515}, "sites": [["Ca", "2b", "1/3", "2/3", 0], ["Zn", "2a", 0, 0, 0.2287], ["O", "2a", 0, 0, 0.0609], ["S", "2b", "1/3", "2/3", 0.3107]]}}, "notes_on_the_results": {"notes": ["Relaxed CaZnOS: space group P6_3mc, 8 atoms in the primitive cell, 16.99 Å³ per atom, 3.75 g/cm³", "Neighbours: Ca has 3 O at 2.26 Å and 3 S at 3.01 Å [CaO₃S₃ octahedron, angles 77 to 111°; 1 more S at 3.55 Å]. Zn has 1 O at 1.91 Å and 3 S at 2.35 Å [ZnOS₃ tetrahedron, angles 105 to 114°]. O has 1 Zn at 1.91 Å and 3 Ca at 2.26 Å. S has 3 Zn at 2.35 Å and 3 Ca at 3.01 Å. The shortest Ca–Zn distance is 3.38 Å, Ca–Ca 3.73 Å and Zn–Zn 3.73 Å.", "Formation energy: −1.920 eV per atom, from fcc Ca (space group Fm-3m), hcp Zn (space group P6_3/mmc), O₂ molecules and orthorhombic S₈ (space group Fddd).", "Magnetism: no moments survive from a start with parallel spins.", "Band gap (revPBE+D3): 3.00 eV, direct, at Γ."]}, "run_times": {"this_calculation": ["revPBE+D3 single point, 2 runs (8 atoms): 10 s (400 k-points) and 11 s (72 k-points, spin-polarised) on 4 vCPUs (Intel Xeon).", "revPBE+D3 relaxation (8 atoms, 72 k-points, 6 steps): 6 s on 4 vCPUs (AMD EPYC).", "revPBE+D3 single point with band energies, 2 runs (8 atoms, 72 k-points): 4 s (bands at 3 k-points) and 7 s (bands at 63 k-points) on 4 vCPUs (AMD EPYC).", "s-dftd3, D3 dispersion energies at several volumes (8 atoms): 1 s on 4 vCPUs (Intel Xeon).", "Together these used 2.6 vCPU-minutes."]}}